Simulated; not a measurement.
{"formula": "Yb(BH4)2", "space_group": "Fddd", "property": "spin–orbit splittings at the band edges", "method": {"name": "r²SCAN with spin–orbit coupling", "program": "dft", "known_error": "In our tests on 11 semiconductors with no atom heavier than tellurium, r²SCAN's split-off energies were typically 5% under the measured ones (in Carrier and Wei, arXiv:cond-mat/0403409), while its gaps are usually too narrow, and its spin splittings have had only one test against measurement (Sakano et al., arXiv:1205.3005)."}, "notes": ["The bands, and so the gap, were made self-consistent with spin–orbit coupling, with no atom moved.", "The crystal has an inversion, which with time reversal keeps every level twofold, so no band's spins are split.", "The remaining notes are on the crystal's structure and ground state.", "r²SCAN binds trivalent Yb too weakly, by about 0.6 eV for each Yb atom beyond its usual error, and divalent YbCl₂ by 0.4, in our tests against measurement.", "r²SCAN puts ytterbium's filled 4f states too high, so the real gap may be much wider than r²SCAN's.", "The ground state's two gaps alone don't show whether spin–orbit coupling has inverted the bands.", "With spin–orbit coupling a gap in r²SCAN is usually too narrow, unless the bands are inverted, so it needn't be nearer the real one than the gap without."], "values": {"r²SCAN_gap_without_the_coupling_eV": 0.61, "r²SCAN_gap_with_the_coupling_eV": 0.16, "valence_top_at": "Γ", "conduction_bottom_at": "Γ", "valence_spin_splitting_meV": 0, "valence_spin_splitting_coefficient_α_eV_Å": 0, "conduction_spin_splitting_meV": 0, "conduction_spin_splitting_coefficient_α_eV_Å": 0}, "structure": {"origin_choice": 2, "cell": {"a": 7.331, "b": 8.596, "c": 12.667}, "sites": [["Yb", "8a", 0.125, 0.125, 0.125], ["B", "16g", 0.125, 0.125, 0.3524], ["H", "32h", 0.0126, 0.3705, 0.2031], ["H", "32h", 0.1094, 0.0104, 0.4079]], "relaxed_in": "r²SCAN", "starting_structure": "a calculated one from the Open Quantum Materials Database"}, "ground_state": {"method": "r²SCAN", "program": "dft", "energy_above_hull_meV_per_atom": 0, "magnetic_order": "none"}, "notes_on_the_results": {"notes": ["Without the coupling, neither edge is a threefold level that lies clear of the other bands, so no split-off energy is given.", "The remaining notes are on the crystal's structure and ground state.", "The crystal's relaxation began in space group Fdd2 with 22 atoms in the primitive cell, and ended within 0.03 Å of the higher symmetry of space group Fddd."]}, "run_times": {"this_property": ["r²SCAN+SOC single point with band energies (22 atoms, 75 k-points, with a search for the band edges over many further k-points): 16 s on 16 vCPUs (Intel Xeon)."]}}